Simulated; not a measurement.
{"formula": "Ag2GeTeS2", "space_group": "Imm2", "property": "point defect", "of": {"defect": "Te on Ge's site"}, "method": {"name": "HSE06 supercell at one k-point, with the atoms held where r²SCAN+rVV10 left them after a search in PBEsol, and corrected for its size", "program": "VASP 6.6.1, with our DFT code for the band gap and the permittivities, our DFT code for the step to the valence-band top, and pydefect 0.10.1 for the correction", "known_error": "This sort of defect wasn't checked systematically, but donors' levels deeper than 0.1 eV were 0.3 eV from measured ones on average, and anion vacancies' 0.5 eV. Any check of this hybrid's levels against measurement, here or in the notes, used r²SCAN's step from the supercell's highest filled level to the valence-band top. None was repeated with the hybrid's own step, which is used here. That step is calculated in our DFT code, and is taken to be the same in VASP."}, "notes": ["Only the nearest neighbours are listed, so longer bonds may be left out.", "The remaining notes are on the crystal's structure and ground state.", "r²SCAN+rVV10 puts Cu's and Ag's filled d levels too high, so such a compound's gap is typically 0.6 to 1.1 eV too narrow, and can close."], "caution": "Some of these results are doubtful; see the notes after them.", "values": {"host_band_gap_eV": 0.98, "stable_charges": [1, 0], "transition_levels": [{"charges": "+1/0", "above_valence_band_eV": 0.01, "below_conduction_band_eV": 0.97}]}, "structure": {"cell": {"a": 4.113, "b": 11.938, "c": 6.065}, "sites": [["Ag", "4d", 0, 0.3204, 0], ["Ge", "2a", 0, 0, 0.0779], ["Te", "2b", 0, 0.5, 0.3006], ["S", "4d", 0, 0.1577, 0.2643]], "relaxed_in": "r²SCAN+rVV10", "starting_structure": "a calculated one, made by putting other elements into a structure from the Materials Project or the Crystallography Open Database and relaxing it with the learned potential PET-OMat"}, "ground_state": {"method": "r²SCAN+rVV10", "program": "our DFT code", "energy_above_hull_meV_per_atom": 37, "magnetic_order": "none"}, "notes_on_the_results": {"notes": ["Charges from +2 to −2 were calculated, in a supercell of 48 atoms whose images lie 10.2 Å apart. There, at one mean-value k-point, away from Γ, VASP relaxed 20 defect structures with PBEsol, and then, with r²SCAN+rVV10, the best at each charge that the defect held. A relaxation stops, often at its first step in the second functional, once it is predicted to gain under 4 meV more in the first or 8 meV in the second, and that gain is counted. One that runs out of steps may have up to 50 meV left. The size correction (after Kumagai and Oba) uses a static permittivity of 9.9 to 12.3 by axis, from our DFT code's perturbation theory with r²SCAN. That functional gives this crystal a direct gap of only 0.42 eV, so the permittivity is a rough one, from a coarse k-mesh that avoids the points of high symmetry.", "VASP then ran HSE06 on four of the defect's structures and on the perfect cell, with the atoms held. Those are the states that were stable in r²SCAN or might become so, and the hybrid hasn't tested any other charge. The valence-band top is the perfect cell's highest level, moved by HSE06's own step from its k-point to the true top, and the gap of 1.0 eV is HSE06's by our DFT code. These values leave out spin–orbit coupling, which hardly changes the ground state's gap. The step from the perfect cell's highest filled level to the valence-band top is 0.41 eV, by two HSE06 runs in our DFT code on r²SCAN+rVV10's structures: the perfect supercell at its one k-point, and the crystal's own cell on a k-mesh. Having only one k-point shifts that level, usually downwards through the exact exchange, and counting the step from it cancels that error.", "As the Fermi level rises through the gap, the defect's charge goes from +1 to 0. (+1/0) lies 0.01 eV above the valence-band top and 0.97 eV below the conduction-band bottom. No negative state was found to be stable in the gap (though the crossing (0/−1) lies only 0.03 eV inside the conduction band).", "Counting from the valence-band top, the study from r²SCAN+rVV10's energies, in the same gap, has (+1/0) at 0.04 eV.", "At a charge of +1, with one unpaired electron and 48% of the atoms' spin on two Te, it has 2 S at 2.43 Å and 2 Te at 2.97 to 3.04 Å, where Ge had 2 S at 2.20 Å and 2 Te at 2.66 Å. At a charge of 0, it has 2 S at 2.44 Å and 2 Te at 3.11 Å, where Ge had 2 S at 2.20 Å and 2 Te at 2.66 Å, and lies 0.4 Å off the site.", "The level (+1/0) lies so near the valence-band top that the charge +1 may not be stable."]}, "run_times": {"this_property": ["Our DFT code, r²SCAN single point, 2 runs (6 atoms): 9 s (64 k-points) and 15 s (240 k-points) on 4 vCPUs (AMD EPYC).", "Our DFT code, r²SCAN single point with band energies, 2 runs (6 atoms, 144 k-points): 9 s (bands at 4 k-points) and 29 s (bands at 162 k-points) on 4 vCPUs (AMD EPYC).", "Our DFT code, HSE06 single point with band energies (6 atoms, 135 k-points, bands at 1 k-point): 70 s on 16 vCPUs (AMD EPYC).", "Our DFT code, HSE06 single point (6 atoms, 135 k-points): 60 s on 16 vCPUs (AMD EPYC).", "Our DFT code, r²SCAN single point with band energies (6 atoms, 135 k-points, bands at 4 k-points): 11 s on 4 vCPUs (Intel Xeon 6975P-C).", "Our DFT code, r²SCAN DFPT permittivity and Born charges with their ground state (6 atoms, 48 k-points): 1.7 min on 4 vCPUs (AMD EPYC).", "Our DFT code, r²SCAN DFPT Γ-point phonons with their ground state (6 atoms, 48 k-points): 5.9 min on 4 vCPUs (AMD EPYC 9R45).", "pydefect, finite-size charge corrections, 22 runs: 2 to 3 s each on 4 vCPUs, summing to 49 s.", "Our DFT code, HSE06 single point of the perfect supercell for the step to the valence-band top (48 atoms, 1 k-point): 13 s on 16 vCPUs (Intel Xeon).", "Our DFT code, HSE06 single point with band edges for the step to the valence-band top (6 atoms, 175 k-points): 13 s on 16 vCPUs (Intel Xeon).", "Its runs, timed or not, include those on the perfect crystal, and the semilocal search for the defect's structures."]}}